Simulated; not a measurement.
{"material": "amorphous In₆₀Al₂₂Sn₁₈ oxide", "family": "amorphous oxide semiconductors", "design": {"base": "In", "second": "Sn", "second_percent": 18, "third": "Al", "third_percent": 22, "fourth": null, "fourth_percent": 0}, "nominal_atomic_percent": {"Al": 8.49, "In": 23.17, "O": 61.39, "Sn": 6.95}, "method": "One cell of this glass, which learned potentials quenched from the melt and DFT then relaxed. One cell's values scatter about the glass's. Springs kept the hot anions from pairing. So fast a quench leaves more disorder than a real glass has, and the composition may really crystallise or unmix. VASP then calculated the cells in r²SCAN+rVV10 at one k-point, without spin. A cell counts as relaxed if no force is over 0.15 eV/Å. A learned potential proposes how the ions follow a strain or a field, and directions in which it slides are pinned. That can leave one cell's modulus a fifth too high. The moduli are Voigt's averages, an upper bound. Neighbours are counted within 1.32 times the cation's usual distance to its three nearest anions, and their means are over the cations. The mean bond length averages each kind of bond's median. The formation energy is from the elements' crystals and molecules, whose runs had their own cutoff and k-meshes, with no correction. The electrons' responses are plain r²SCAN's. The spectrum is of independent electrons on a finer mesh, with the empty bands raised by HSE06's shift. Tauc's line is fitted where α is 30,000 to 200,000 per cm, and no gap is given where it ends well below the cells' lowest transitions. The index is at 633 nm, from ε∞ in a finite field, with that spectrum's dispersion.", "check_against_measurements": {"summary": "Against measurements on dense films and bulk glasses of oxides and oxynitrides, this method's mean error, and its root-mean-square error in a change, were: density 1% low and 5% (45 cases); Young's modulus 18% low and 21% (29 cases); index 1% high and 3% (34 cases); dielectric constant κ 3% low and 37% (76 cases); Tauc gap 13% low and 23% (31 cases, and 1 with no value). Over amorphous materials of all sorts, they were 1% high and 2% for 50 bond lengths, and 1% high and 13% for 53 coordination numbers. No formation energy or thermal conductivity was compared.", "properties": {"density": {"bar": "met", "least_change_taken_as_resolved": "12%"}, "Young's modulus": {"bar": "missed, with an error in a change of 21% (23% among films), against a bar of 11% and 64% for predicting no change", "least_change_taken_as_resolved": "26%"}, "refractive index": {"bar": "missed, with an error in a change of 4.1% among films, against a bar of 3.5% and 19% for predicting no change", "least_change_taken_as_resolved": "7%"}, "dielectric constant κ": {"bar": "missed, with an error in a change of 37% (45% among films), against a bar of 15% and 90% for predicting no change", "least_change_taken_as_resolved": "57%"}, "mean bond length": {"bar": "missed, with an error in a change of 2.7% among films, against a bar of 2% and 22% for predicting no change", "least_change_taken_as_resolved": "4%"}, "mean coordination number": {"bar": "missed, with an error in a change of 13% (15% among films), against a bar of 10% and 69% for predicting no change", "least_change_taken_as_resolved": "17%"}}}, "atoms_in_the_cell": {"Al": 9, "In": 23, "O": 62, "Sn": 7}, "density_g_per_cm3": 6.123, "youngs_modulus_gpa": 106.114, "mean_coordination": 5.308, "mean_bond_length_angstrom": 2.07, "formation_energy_ev_per_atom": -2.085, "bulk_modulus_gpa": 93.252, "shear_modulus_gpa": 40.491, "failures": [], "structure_from_the_learned_potential": {"cubic_cell_side_angstrom": 10.9, "positions_angstrom": {"Al": [[10.51, 0.271, 6.991], [9.745, 10.666, 1.851], [3.121, 4.165, 1.976], [9.786, 8.16, 7.559], [6.708, 6.534, 0.777], [8.248, 1.929, 1.067], [1.387, 7.236, 2.505], [4.182, 1.947, 4.106], [10.172, 3.634, 10.137]], "In": [[10.412, 7.353, 10.742], [6.547, 3.993, 3.11], [1.713, 10.836, 5.074], [7.269, 9.202, 2.215], [4.693, 6.589, 3.075], [5.172, 3.953, 10.566], [1.929, 5.252, 8.667], [10.099, 5.552, 5.487], [2.119, 2.052, 8.587], [5.973, 8.979, 10.286], [1.692, 10.183, 0.579], [6.733, 9.359, 7.194], [4.744, 6.824, 7.974], [4.888, 9.503, 4.332], [6.826, 1.432, 5.481], [4.824, 3.543, 7.181], [9.324, 10.834, 9.768], [9.894, 8.591, 4.591], [1.656, 3.582, 5.281], [5.955, 1.078, 9.101], [7.761, 5.818, 8.651], [3.164, 7.01, 0.09], [1.451, 1.926, 2.186]], "O": [[5.533, 10.272, 2.362], [3.067, 3.22, 3.627], [6.956, 2.241, 7.518], [5.562, 2.003, 3.025], [9.147, 9.421, 2.902], [7.58, 8.078, 0.467], [3.868, 2.838, 0.829], [8.113, 3.526, 1.821], [3.554, 0.311, 4.37], [3.774, 5.407, 9.751], [1.439, 3.769, 1.495], [1.321, 5.576, 4.95], [1.334, 6.828, 9.877], [6.517, 10.371, 5.328], [5.631, 7.798, 6.236], [3.879, 8.36, 9.332], [7.517, 5.96, 2.201], [6.505, 2.053, 0.173], [10.745, 10.241, 5.464], [8.935, 6.754, 4.234], [2.858, 6.463, 7.19], [1.367, 0.911, 6.968], [5.851, 5.102, 7.813], [9.123, 1.306, 2.686], [2.989, 0.554, 1.647], [2.633, 3.646, 7.147], [4.918, 2.332, 5.609], [2.131, 0.08, 9.515], [9.008, 4.069, 8.826], [0.775, 1.915, 4.288], [8.272, 0.059, 0.793], [10.392, 3.561, 6.145], [0.888, 3.557, 9.345], [8.453, 8.412, 6.355], [9.973, 1.382, 8.336], [10.159, 4.276, 3.618], [0.529, 0.11, 2.129], [5.116, 7.381, 0.933], [2.495, 9.242, 6.468], [4.905, 10.622, 7.698], [10.494, 9.578, 0.172], [6.321, 7.982, 3.665], [7.372, 10.392, 8.97], [2.111, 8.34, 1.3], [7.761, 3.088, 4.692], [9.649, 2.128, 10.88], [10.661, 6.828, 1.906], [9.355, 7.204, 8.95], [4.947, 10.741, 10.54], [10.219, 9.768, 8.078], [6.513, 7.712, 8.726], [9.119, 1.243, 5.944], [4.346, 2.499, 8.959], [1.005, 8.143, 3.994], [2.695, 6.001, 2.2], [6.733, 5.322, 10.436], [9.87, 5.135, 0.122], [5.826, 5.404, 4.521], [0.048, 7.357, 6.478], [8.229, 5.615, 6.564], [4.915, 4.794, 1.944], [3.562, 7.849, 4.3]], "Sn": [[8.923, 2.789, 7.364], [9.369, 5.199, 2.045], [9.638, 2.41, 4.256], [3.172, 9.866, 8.23], [7.131, 6.782, 5.253], [2.012, 7.393, 5.628], [4.907, 1.048, 1.282]]}}, "structure_relaxed_by_dft": {"cubic_cell_side_angstrom": 10.848, "positions_angstrom": {"Al": [[0.226, 0.021, 7.263], [9.768, 10.603, 1.926], [2.992, 4.065, 1.864], [9.904, 8.103, 7.699], [6.69, 6.539, 0.774], [8.192, 1.935, 0.936], [1.346, 7.154, 2.601], [4.055, 1.875, 4.06], [10.127, 3.634, 10.019]], "In": [[10.359, 7.324, 10.756], [6.415, 3.931, 2.985], [1.582, 10.427, 4.442], [7.174, 9.274, 2.238], [4.565, 6.527, 2.949], [5.138, 3.98, 10.463], [1.87, 5.246, 8.544], [9.984, 5.583, 5.454], [2.295, 2.091, 8.813], [5.907, 8.954, 10.232], [1.759, 10.118, 0.7], [6.765, 9.344, 7.165], [4.697, 6.875, 7.922], [4.817, 9.399, 4.389], [6.755, 1.447, 5.424], [4.721, 3.617, 7.04], [9.35, 10.796, 9.755], [9.703, 8.733, 4.765], [1.637, 3.619, 5.212], [5.994, 1.108, 9.036], [7.71, 5.766, 8.56], [3.092, 6.998, 0.032], [1.146, 1.89, 2.251]], "O": [[5.36, 10.204, 2.33], [2.991, 3.194, 3.544], [6.988, 2.218, 7.471], [5.435, 1.979, 2.96], [8.947, 9.666, 3.143], [7.544, 8.096, 0.525], [3.739, 2.807, 0.653], [8.061, 3.47, 1.755], [3.49, 0.24, 4.425], [3.702, 5.398, 9.66], [1.281, 3.674, 1.418], [1.271, 5.621, 4.753], [1.271, 6.815, 9.78], [6.5, 10.3, 5.256], [5.618, 7.801, 6.15], [3.785, 8.393, 9.242], [7.449, 5.893, 2.214], [6.458, 2.09, 0.136], [10.837, 10.236, 5.664], [8.826, 6.894, 4.264], [2.922, 6.276, 7.038], [1.903, 0.655, 7.267], [5.78, 5.113, 7.775], [9.639, 1.547, 2.403], [2.881, 0.659, 1.779], [2.555, 3.59, 7.095], [4.852, 2.327, 5.531], [2.233, 0.111, 9.711], [9.03, 4.03, 8.655], [0.752, 1.892, 4.365], [8.197, 0.109, 0.956], [10.327, 3.572, 6.081], [0.907, 3.548, 9.311], [8.619, 8.595, 6.581], [10.136, 1.228, 8.154], [10.06, 4.319, 3.616], [0.638, 10.64, 2.523], [5.062, 7.334, 0.863], [2.591, 9.096, 6.385], [4.976, 10.558, 7.692], [10.44, 9.699, 0.377], [6.197, 7.904, 3.561], [7.449, 10.382, 8.972], [2.053, 8.242, 1.35], [7.642, 3.094, 4.478], [9.504, 2.07, 10.584], [10.56, 6.797, 1.942], [9.263, 7.171, 9.018], [4.936, 10.734, 10.468], [10.64, 9.551, 8.371], [6.476, 7.719, 8.673], [8.91, 1.259, 5.734], [4.412, 2.551, 8.854], [0.899, 8.221, 4.041], [2.594, 5.894, 2.119], [6.739, 5.321, 10.38], [9.797, 5.098, 0.09], [5.628, 5.317, 4.441], [0.116, 7.179, 6.608], [8.1, 5.658, 6.471], [4.822, 4.724, 1.81], [3.419, 7.781, 4.15]], "Sn": [[8.983, 2.606, 7.295], [9.296, 5.129, 1.996], [9.565, 2.443, 4.222], [3.121, 9.981, 8.112], [6.962, 6.669, 5.1], [1.993, 7.331, 5.626], [4.798, 1.06, 1.241]]}}, "run_times": ["melt and quench on the learned potential PET-MAD-S 1.6 (with VASP's single points, to correct its pressure), 6 runs (101 atoms): 3,649 to 5,332 s each on 16 vCPUs (AMD EPYC).", "r²SCAN+rVV10 relaxation in VASP, 6 runs (101 atoms): 485 to 2,864 s each on 16 vCPUs (AMD EPYC, Intel Xeon).", "r²SCAN response to a field in VASP, 4 runs (101 atoms): 1,662 to 3,293 s each on 16 vCPUs (AMD EPYC, Intel Xeon).", "r²SCAN+rVV10 force constants in VASP, 4 runs (101 atoms): 953 to 1,027 s each on 16 vCPUs (AMD EPYC, Intel Xeon).", "r²SCAN+rVV10 elastic constants in VASP, 6 runs (101 atoms): 1,599 to 2,463 s each on 16 vCPUs (AMD EPYC, Intel Xeon).", "HSE06 levels in VASP, 4 runs (101 atoms): 294 to 560 s each on 16 vCPUs (AMD EPYC).", "r²SCAN optical spectrum in VASP, 4 runs (101 atoms): 1,507 to 3,662 s each on 16 vCPUs (AMD EPYC, Intel Xeon)."]}